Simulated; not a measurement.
{"formula": "RbCaBiCl6", "space_group": "P-31c", "property": "spin–orbit splittings at the band edges", "method": {"name": "r²SCAN with spin–orbit coupling", "program": "dft", "known_error": "In our tests on 11 semiconductors with no atom heavier than tellurium, r²SCAN's split-off energies were typically 5% under the measured ones (in Carrier and Wei, arXiv:cond-mat/0403409), while its gaps are usually too narrow, and its spin splittings have had only one test against measurement (Sakano et al., arXiv:1205.3005)."}, "notes": ["The bands, and so the gap, were made self-consistent with spin–orbit coupling, with no atom moved.", "The crystal has an inversion, which with time reversal keeps every level twofold, so no band's spins are split.", "The remaining notes are on the crystal's structure and ground state.", "Without spin–orbit coupling, the gap in r²SCAN+rVV10 of a compound of Pb, Bi or Po can be far wider than the real one, as it is in PbTe and Bi₂Te₃.", "With spin–orbit coupling a gap in r²SCAN+rVV10 is usually too narrow, so it needn't be nearer the real one than the gap without."], "values": {"r²SCAN_gap_without_the_coupling_eV": 4.71, "r²SCAN_gap_with_the_coupling_eV": 3.47, "valence_top_at": "M", "conduction_bottom_at": "H", "valence_spin_splitting_meV": 0, "valence_spin_splitting_coefficient_α_eV_Å": 0, "conduction_spin_splitting_meV": 0, "conduction_spin_splitting_coefficient_α_eV_Å": 0}, "structure": {"cell": {"a": 7.126, "c": 13.557}, "sites": [["Rb", "2b", 0, 0, 0], ["Ca", "2c", "1/3", "2/3", 0.25], ["Bi", "2d", "2/3", "1/3", 0.25], ["Cl", "12i", 0.0012, 0.3752, 0.6358]], "relaxed_in": "r²SCAN+rVV10", "starting_structure": "a calculated one from the Alexandria database"}, "ground_state": {"method": "r²SCAN+rVV10", "program": "dft", "energy_above_hull_meV_per_atom": 26, "magnetic_order": "none"}, "notes_on_the_results": {"notes": ["Without the coupling, neither edge is a threefold level that lies clear of the other bands, so no split-off energy is given."]}, "run_times": {"this_property": ["r²SCAN single point, 2 runs (18 atoms): 13 s (32 k-points) and 23 s (75 k-points) on 4 vCPUs (Intel Xeon).", "r²SCAN single point with band energies, 2 runs (18 atoms, 32 k-points): 11 s (bands at 29 k-points) and 20 s (bands at 16 k-points) on 16 vCPUs (Intel Xeon).", "r²SCAN+SOC single point with band energies (18 atoms, 32 k-points, with a search for the band edges over many further k-points): 24 s on 16 vCPUs (Intel Xeon).", "Together these used 17 vCPU-minutes."]}}